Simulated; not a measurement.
{"material": "amorphous SiO₂/largely crystalline HfO₂ with an oxide layer of 50% Ce and 50% Dy", "family": "dipole layers between amorphous silica and largely crystalline hafnia", "design": {"dopant": "Ce", "codopant": "Dy", "share": 50}, "added_cations_1e14_per_cm2": {"Ce": 3.63, "Dy": 3.63}, "method": "Learned potentials made this structure. NEP89 quenched the two films, and PET-MAD relaxed them, and then, with every mass set to 25 u, melted the middle of the stack at 5000 K, held it at 3200 K for 4.5 ps, cooled it to 1400 K in 9 ps and then to 100 K, and relaxed it. r²SCAN in our DFT code at 500 eV (PAW, Γ point, dipole correction) then relaxed it for up to 12 steps, towards 0.12 eV/Å. Atoms tagged 0 stayed where the potentials put them, and those tagged 2 moved as one body. The undoped stacks' and crystalline oxides' values were calculated beforehand in our DFT code, with the same PAW files. A threshold shift is the vacuum step of a blank, which is the same stack with a layer of HfO₂, less this stack's. The learned potential is poor for open 4f shells, so it melted Y in place of Dy, and only the DFT relaxation tells the two apart. There Dy is trivalent, with its 4f electrons held in the core, so their levels are left out of the gap.", "check_against_measurements": "This method missed its check: for six elements, differences between mean shifts were 0.32 V off, where 0.25 was allowed and predicting no change gives 0.44. That supports a large change's direction, and not its size. The other quantities are unchecked. No measured shift was compared for Ce. Measured with Dy alone, in other stacks: about −0.25 V from a 1 nm cap, of which an unknown share reached the interface (Van Elshocht et al., Journal of Vacuum Science and Technology B 27, 209, 2009).", "limits": "There is no silicon channel, gate metal or fixed charge, and the layer was put at the interface by hand. The potentials have no explicit long-range electrostatics. PET-MAD's energies favour large dipoles more than r²SCAN's do, so it probably exaggerates differences between layers. The slab's free faces can set its gap. The melt's height is fixed by an assumed volume for each oxide, which the added thickness mostly repeats.", "note": "This is one small glass. Its step scatters from glass to glass by 0.6 to 1.2 V, depending on the layer, so only the mean of many is a prediction. A state's shares are as our DFT code divides it among the atoms, and another division would give other shares.", "caution": "Some of these results are doubtful; see the notes after them.", "zero_of_the_shifts": "The blank only adds HfO₂ to HfO₂, which should shift nothing, yet its vacuum step lies 0.26 ± 0.05 V from that of the stack with no layer, for an unknown cause. So the zero of these shifts is unsure by about that much, and those from the blank were mostly more negative than the measured ones.", "threshold_shift_of_all_cells_V": {"mean": -0.493, "standard_error": 0.064, "cells": 121, "mean_from_the_stack_with_no_layer": -0.224}, "r2SCAN": {"vacuum_step_hafnia_less_silica_eV": -1.53, "slab_gap_eV": 0.853, "highest_filled_state_shares": {"O": 0.93, "Si": 0.0, "Hf": 0.02, "Dy": 0.02, "Ce": 0.03}, "lowest_empty_state_shares": {"O": 0.04, "Si": 0.0, "Hf": 0.0, "Dy": 0.0, "Ce": 0.96}, "threshold_shift_V": 0.254, "largest_force_left_eV_per_angstrom": 0.104, "dopants": {"Ce": {"effective_coordination_number": 4.53, "oxygen_bond_angstrom": 2.225, "share_of_its_oxygens_on_Si": 0.79, "share_of_its_oxygens_on_Hf": 0.16}, "Dy": {"effective_coordination_number": 4.93, "oxygen_bond_angstrom": 2.253, "share_of_its_oxygens_on_Si": 0.55, "share_of_its_oxygens_on_Hf": 0.35}}, "Si_O_Si_bridges": 37, "oxygens_on_one_Si": 22, "O_O_bonds": 0}, "structure_from_the_learned_potentials": {"cell_angstrom": [10.5, 10.5, 29.0], "elements": "O O O O O O Si O Si Si Si O O O O O Si Si Si O O O O O O Si Si Si O O O Si O O O O Si O O O O Si O O O O Si Si O O Si Si O O Si O O O O O Si Si Si Si O O O Si O O O Si O O Hf O O Hf Hf Hf O O O Hf O O O O Hf O O O Hf O O Hf O O O O Hf O Hf O O Hf O O O O O O Hf Hf Hf O Hf Hf O O O Hf Hf O Hf O O O Hf O Hf O O O O O O O O Hf Hf O O Hf O O Dy Ce O Ce Dy O O O Ce Dy O Dy Ce O O O O O O O", "tags": "0100011001001011101011011001110111101000011011110111000011000001101010102222111211211221221221212221112212222111221111111222111212112121212222111111111111111111111111", "positions_angstrom": [[2.609, 7.785, 8.126], [6.152, 6.255, 13.606], [5.663, 5.964, 8.343], [4.306, 8.141, 6.178], [8.296, 1.01, 6.015], [9.304, 8.428, 11.729], [6.88, 1.26, 15.189], [8.242, 5.737, 7.338], [5.286, 4.387, 8.277], [0.171, 4.706, 11.771], [10.488, 8.053, 6.292], [6.395, 3.799, 7.268], [6.581, 7.125, 16.502], [2.153, 3.563, 5.558], [5.484, 3.687, 9.691], [1.372, 9.76, 9.25], [5.002, 7.617, 16.362], [8.825, 5.439, 5.852], [1.242, 8.152, 8.951], [3.838, 4.085, 7.615], [4.164, 1.234, 9.546], [3.645, 7.116, 13.079], [0.274, 1.742, 5.848], [6.539, 3.486, 12.092], [4.257, 10.106, 12.057], [6.728, 1.001, 6.345], [0.624, 3.317, 6.092], [5.796, 9.654, 11.708], [8.133, 7.04, 9.534], [9.844, 0.195, 10.62], [6.477, 1.127, 7.973], [5.434, 0.444, 9.039], [9.447, 5.763, 11.451], [6.307, 10.421, 10.34], [3.928, 3.02, 11.777], [6.797, 8.0, 7.362], [0.25, 3.265, 9.237], [1.538, 8.068, 5.774], [9.853, 0.628, 8.042], [2.889, 5.972, 6.103], [6.051, 10.086, 5.921], [5.093, 6.712, 12.451], [1.159, 1.837, 9.555], [4.785, 4.361, 5.198], [6.966, 2.018, 16.648], [0.85, 4.338, 10.301], [3.809, 2.113, 14.97], [0.285, 0.465, 9.325], [9.567, 6.902, 5.554], [9.265, 2.843, 9.734], [10.209, 9.805, 12.001], [9.407, 7.16, 10.631], [9.976, 4.324, 5.522], [4.895, 9.647, 8.242], [7.15, 6.618, 8.155], [6.222, 2.207, 5.361], [8.26, 4.674, 15.154], [0.526, 7.4, 10.204], [7.487, 4.775, 5.089], [0.604, 3.731, 7.646], [3.409, 4.463, 6.081], [5.507, 8.925, 6.924], [6.265, 3.812, 5.647], [5.16, 3.887, 11.266], [4.89, 5.48, 11.429], [0.049, 7.833, 7.944], [1.256, 5.311, 12.782], [2.859, 7.511, 6.542], [7.773, 2.128, 14.111], [9.984, 9.557, 5.943], [9.102, 7.973, 15.068], [9.77, 0.587, 6.435], [8.86, 3.784, 21.897], [1.867, 9.035, 21.904], [7.11, 10.449, 22.382], [3.61, 1.389, 23.911], [0.118, 4.582, 20.21], [3.43, 1.087, 18.368], [1.965, 3.798, 19.667], [5.362, 2.536, 23.485], [0.346, 10.366, 16.154], [7.329, 10.257, 15.482], [3.615, 9.08, 23.862], [0.071, 0.854, 17.931], [1.663, 7.524, 18.406], [1.863, 6.313, 22.094], [7.113, 6.64, 23.907], [10.065, 2.307, 16.635], [7.111, 5.199, 22.381], [1.862, 3.785, 21.9], [9.112, 7.498, 18.357], [5.365, 3.782, 21.898], [3.611, 10.448, 22.386], [1.314, 9.765, 12.225], [8.861, 9.033, 21.901], [7.371, 6.351, 18.246], [0.113, 6.64, 23.909], [5.36, 1.062, 22.097], [7.112, 1.39, 23.907], [2.679, 1.276, 14.072], [9.8, 4.324, 16.194], [5.342, 1.568, 14.644], [8.861, 2.537, 23.482], [3.613, 3.831, 23.856], [1.813, 8.001, 14.954], [1.864, 7.784, 23.487], [1.862, 1.063, 22.096], [0.111, 1.391, 23.909], [3.614, 6.638, 23.907], [5.427, 5.448, 18.376], [8.774, 10.188, 18.106], [3.564, 5.1, 20.275], [0.112, 10.45, 22.385], [3.612, 5.199, 22.381], [8.712, 8.953, 19.693], [9.173, 1.933, 19.123], [5.371, 4.046, 19.794], [3.41, 6.408, 18.43], [7.238, 5.113, 20.237], [6.891, 7.802, 19.586], [2.254, 4.812, 18.051], [5.363, 7.785, 23.483], [1.862, 2.536, 23.485], [0.111, 9.081, 23.86], [5.266, 9.068, 19.68], [3.569, 10.324, 20.229], [6.824, 2.693, 19.516], [8.862, 1.06, 22.094], [1.991, 8.951, 19.762], [5.36, 9.034, 21.898], [7.254, 1.1, 18.4], [7.128, 10.264, 20.22], [5.363, 6.311, 22.092], [1.499, 2.042, 18.869], [7.109, 9.082, 23.857], [9.624, 0.36, 13.092], [7.112, 3.833, 23.859], [5.358, 0.248, 18.387], [0.109, 3.832, 23.856], [0.112, 5.2, 22.382], [8.862, 7.785, 23.486], [8.863, 6.312, 22.095], [0.086, 9.798, 20.136], [8.799, 3.749, 19.761], [4.937, 8.638, 15.114], [6.886, 10.048, 12.81], [6.416, 4.114, 14.282], [7.376, 8.408, 14.366], [9.988, 3.317, 12.386], [8.386, 2.056, 11.814], [0.223, 8.089, 16.573], [3.907, 2.701, 19.458], [8.685, 4.746, 17.992], [3.97, 3.73, 14.733], [3.002, 9.098, 13.815], [2.974, 1.245, 11.251], [0.462, 5.948, 16.055], [0.367, 1.466, 14.691], [2.164, 5.385, 14.73], [3.683, 7.76, 20.049], [3.467, 1.746, 16.523], [5.757, 8.003, 11.666], [1.942, 10.191, 18.179], [4.651, 8.215, 17.846], [0.897, 3.663, 14.966], [3.864, 6.435, 16.328]]}, "structure_after_r2SCAN": {"cell_angstrom": [10.5, 10.5, 29.0], "elements": "O O O O O O Si O Si Si Si O O O O O Si Si Si O O O O O O Si Si Si O O O Si O O O O Si O O O O Si O O O O Si Si O O Si Si O O Si O O O O O Si Si Si Si O O O Si O O O Si O O Hf O O Hf Hf Hf O O O Hf O O O O Hf O O O Hf O O Hf O O O O Hf O Hf O O Hf O O O O O O Hf Hf Hf O Hf Hf O O O Hf Hf O Hf O O O Hf O Hf O O O O O O O O Hf Hf O O Hf O O Dy Ce O Ce Dy O O O Ce Dy O Dy Ce O O O O O O O", "tags": "0100011001001011101011011001110111101000011011110111000011000001101010102222111211211221221221212221112212222111221111111222111212112121212222111111111111111111111111", "positions_angstrom": [[2.609, 7.785, 8.126], [6.098, 6.437, 13.569], [5.663, 5.964, 8.343], [4.306, 8.141, 6.178], [8.296, 1.01, 6.015], [9.242, 8.439, 11.708], [6.767, 1.465, 14.914], [8.242, 5.737, 7.338], [5.286, 4.387, 8.277], [0.175, 4.714, 11.728], [10.488, 8.053, 6.292], [6.395, 3.799, 7.268], [6.624, 7.441, 16.222], [2.153, 3.563, 5.558], [5.546, 3.717, 9.687], [1.369, 9.76, 9.235], [5.043, 7.906, 16.061], [8.825, 5.439, 5.852], [1.241, 8.15, 8.951], [3.838, 4.085, 7.615], [4.106, 1.319, 9.451], [3.607, 7.275, 12.918], [0.274, 1.742, 5.848], [6.559, 3.681, 12.056], [4.203, 10.305, 11.929], [6.728, 1.001, 6.345], [0.624, 3.317, 6.092], [5.754, 9.882, 11.651], [8.118, 7.05, 9.528], [9.776, 0.185, 10.552], [6.477, 1.127, 7.973], [5.369, 0.5, 8.979], [9.422, 5.741, 11.408], [6.282, 10.562, 10.271], [3.94, 3.251, 11.693], [6.797, 8.0, 7.362], [0.23, 3.279, 9.214], [1.538, 8.068, 5.774], [9.853, 0.628, 8.042], [2.889, 5.972, 6.103], [6.051, 10.086, 5.921], [5.089, 6.894, 12.387], [1.116, 1.846, 9.563], [4.785, 4.361, 5.198], [6.811, 2.438, 16.256], [0.855, 4.35, 10.256], [3.768, 2.376, 14.612], [0.281, 0.452, 9.314], [9.567, 6.902, 5.554], [9.233, 2.898, 9.713], [10.124, 9.841, 11.949], [9.388, 7.156, 10.616], [9.976, 4.324, 5.522], [4.895, 9.647, 8.242], [7.15, 6.618, 8.155], [6.222, 2.207, 5.361], [8.371, 4.939, 14.762], [0.509, 7.417, 10.211], [7.487, 4.775, 5.089], [0.604, 3.731, 7.646], [3.409, 4.463, 6.081], [5.507, 8.925, 6.924], [6.265, 3.812, 5.647], [5.203, 4.086, 11.221], [4.981, 5.695, 11.303], [0.049, 7.833, 7.944], [1.253, 5.425, 12.658], [2.859, 7.511, 6.542], [7.779, 2.267, 13.882], [9.984, 9.557, 5.943], [9.153, 8.313, 14.807], [9.77, 0.587, 6.435], [8.853, 4.174, 21.526], [1.86, 9.426, 21.533], [7.103, 10.839, 22.012], [3.603, 1.78, 23.54], [0.108, 4.932, 19.826], [3.416, 1.432, 18.018], [1.956, 4.154, 19.287], [5.355, 2.926, 23.114], [0.396, 10.656, 15.829], [7.181, 10.507, 15.396], [3.608, 9.471, 23.491], [0.07, 1.154, 17.592], [1.668, 7.851, 18.109], [1.856, 6.704, 21.724], [7.106, 7.03, 23.536], [9.93, 2.533, 16.272], [7.105, 5.589, 22.01], [1.856, 4.176, 21.529], [9.125, 7.823, 18.087], [5.358, 4.172, 21.527], [3.604, 10.838, 22.015], [1.222, 9.841, 12.175], [8.855, 9.423, 21.53], [7.386, 6.686, 17.984], [0.106, 7.03, 23.538], [5.354, 1.452, 21.726], [7.105, 1.781, 23.536], [2.63, 1.604, 13.669], [9.81, 4.589, 15.919], [5.272, 1.76, 14.273], [8.854, 2.927, 23.111], [3.606, 4.221, 23.485], [1.839, 8.185, 14.814], [1.857, 8.175, 23.116], [1.855, 1.453, 21.725], [0.104, 1.781, 23.538], [3.607, 7.028, 23.536], [5.437, 5.796, 18.057], [8.764, 10.517, 17.74], [3.554, 5.47, 19.907], [0.105, 10.84, 22.014], [3.605, 5.589, 22.01], [8.699, 9.332, 19.35], [9.16, 2.262, 18.777], [5.364, 4.377, 19.436], [3.425, 6.76, 18.129], [7.242, 5.472, 19.878], [6.887, 8.183, 19.262], [2.259, 5.171, 17.679], [5.356, 8.176, 23.112], [1.855, 2.926, 23.114], [0.104, 9.472, 23.489], [5.271, 9.451, 19.324], [3.564, 10.702, 19.869], [6.814, 3.05, 19.097], [8.855, 1.45, 21.723], [1.994, 9.31, 19.418], [5.353, 9.424, 21.527], [7.246, 1.447, 17.985], [7.122, 10.658, 19.845], [5.356, 6.701, 21.721], [1.482, 2.417, 18.448], [7.103, 9.472, 23.486], [9.505, 0.416, 12.994], [7.105, 4.223, 23.488], [5.352, 0.616, 18.032], [0.102, 4.223, 23.485], [0.105, 5.591, 22.011], [8.856, 8.176, 23.115], [8.856, 6.702, 21.724], [0.083, 10.192, 19.752], [8.795, 4.071, 19.412], [4.948, 8.9, 14.796], [6.848, 10.423, 12.691], [6.444, 4.324, 14.21], [7.408, 8.68, 14.129], [10.081, 3.275, 12.339], [8.301, 2.101, 11.722], [0.217, 8.379, 16.335], [3.884, 3.068, 19.081], [8.664, 5.064, 17.648], [3.996, 3.991, 14.501], [2.956, 9.291, 13.638], [2.934, 1.511, 11.189], [0.417, 6.235, 15.807], [0.339, 1.767, 14.371], [2.209, 5.639, 14.597], [3.697, 8.14, 19.72], [3.411, 1.958, 16.14], [5.809, 8.239, 11.73], [1.958, 10.52, 17.836], [4.663, 8.562, 17.51], [0.993, 3.896, 14.852], [3.924, 6.719, 16.042]]}, "notes_on_the_results": {"known_limit": "Where our DFT code holds a lanthanide's 4f shell in the core, it uses pslibrary's PAW files with an added f projector. That projector was set by agreement with VASP, so a repeat in VASP isn't wholly independent. "}, "run_times": ["melt and quench of 2 cells with the learned potential PET-MAD, 64 runs (166 atoms): 2,069 to 6,482 s each on 4 vCPUs (AMD EPYC, Intel Xeon).", "r²SCAN relaxation in our DFT code, 128 runs (166 atoms): 449 to 12,205 s each on 16 vCPUs (AMD EPYC, Intel Xeon).", "HSE06 single point in our DFT code, 3 runs (166 atoms): 586 to 864 s each on 16 vCPUs (AMD EPYC, Intel Xeon)."]}